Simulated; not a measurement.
{"formula": "Ca2Bi2Se5", "space_group": "P-3m1", "property": "lattice thermal conductivity", "of": {"temperature_K": 600}, "method": {"name": "the phonons' Boltzmann equation with three-phonon, four-phonon and isotope scattering, and wave-like tunnelling between branches, on forces from r²SCAN+rVV10", "program": "The DFT code, phono3py 4.13 and FourPhonon 1.3, with our own scripts for the force constants", "known_error": "In our test of r²SCAN+rVV10 near 300 K on 14 crystals of layers or chains, and none of molecules, it was typically a factor of 1.4 from the measured value, and mostly too high."}, "notes": ["The crystal is taken as perfectly ordered, and any mixing of its elements on one kind of site, as in a solid solution, would usually lower the conductivity, and greatly if their masses differ widely.", "The conductivity is a mean over directions, for the perfect lattice as it is at 0 K, whether or not that survives to this temperature.", "The force constants were fitted to the forces in 100 randomly displaced supercells, with Born charges found by perturbation theory with r²SCAN.", "The strongest bonds set the cubic forces' share, which says little of a loosely held atom.", "The carriers' medians are weighted by the heat that each mode carries, and that of the free path needn't be the product of the other two. These medians follow whichever modes still carry the heat, so more scattering can raise them.", "Branches are counted from the lowest at each wavevector.", "The phonons' mesh has 1,445 wavevectors, and a listed mode's share of the heat is that of all its equivalent wavevectors together. The modes nearest Γ also stand for the longer waves that the mesh misses, so their shares, and those of the lowest frequencies, depend on the mesh.", "Tunnelling between branches is in the conductivity, and is left out of the shares of the heat and of the medians.", "An element's sites are numbered in the order in which the structure lists them.", "Wavevectors q are in the reciprocal axes of the conventional cell.", "The vibrations are calculated without spin–orbit coupling, which can shift them with such heavy atoms.", "The remaining notes are on the crystal's structure and ground state.", "The ground state's two gaps alone don't show whether spin–orbit coupling has inverted the bands.", "Without spin–orbit coupling, the gap in r²SCAN+rVV10 of a compound of Pb, Bi or Po can be far wider than the real one, as it is in PbTe and Bi₂Te₃.", "With spin–orbit coupling a gap in r²SCAN+rVV10 is usually too narrow, unless the bands are inverted, so it needn't be nearer the real one than the gap without."], "caution": "Some of these results are doubtful; see the notes after them.", "structure": {"cell": {"a": 4.163, "c": 16.638}, "sites": [["Ca", "2d", "1/3", "2/3", 0.1027], ["Bi", "2c", 0, 0, 0.3227], ["Se", "1a", 0, 0, 0], ["Se", "2d", "1/3", "2/3", 0.4147], ["Se", "2d", "1/3", "2/3", 0.7955]], "relaxed_in": "r²SCAN+rVV10", "starting_structure": "a calculated one, made by putting other elements into a structure from the Materials Project or the Crystallography Open Database and relaxing it with the learned potential PET-OMat"}, "values": {"conductivity_W_per_m_K": 1.2, "conductivity_by_axis_W_per_m_K": {"a": 1.6, "b": 1.6, "c": null}, "isotopically_pure_conductivity_W_per_m_K": 1.2, "conductivity_in_100_nm_grains_W_per_m_K": 1.0, "frequency_below_which_heat_is_carried_in_100_nm_grains_cm-1": {"50%": 46, "90%": 129}, "percent_of_heat_by_the_lowest_three_branches_in_100_nm_grains": 46, "lattice_thermal_diffusivity_mm2_per_s": 0.84, "isochoric_heat_capacity_MJ_per_m3_K": 1.48, "heat_carriers": {"median_free_path_nm": 11, "median_speed_km_per_s": 1.6, "median_lifetime_ps": 6.3, "percent_of_heat_capacity_that_carries_half_the_heat": 1.5}, "frequency_below_which_heat_is_carried_cm-1": {"50%": 37, "90%": 111}, "percent_of_heat_by_frequency_cm-1": {"0 to 20": 23, "20 to 40": 31, "40 to 60": 18, "60 to 80": 11, "80 to 100": 5, "100 to 120": 2, "120 to 140": 2, "140 to 160": 2, "over 160": 4}, "percent_of_heat_by_branch": {"1": 22, "2": 15, "3": 19, "4": 8, "5": 10, "6": 8, "7 to 27": 19}, "modes_that_carry_the_most_heat": [{"branch": 3, "at": "q = (1/17, 0, 0)", "equivalent_wavevectors": 6, "frequency_cm-1": 21, "speed_km_per_s": 3.8, "lifetime_ps": 24, "percent_of_heat": 4.5}, {"branch": 2, "at": "q = (0, 1/17, 1/5)", "equivalent_wavevectors": 6, "frequency_cm-1": 12, "speed_km_per_s": 1.9, "lifetime_ps": 99, "percent_of_heat": 3.6}, {"branch": 3, "at": "q = (1/17, 0, 1/5)", "equivalent_wavevectors": 6, "frequency_cm-1": 22, "speed_km_per_s": 3.1, "lifetime_ps": 33, "percent_of_heat": 3.5}, {"branch": 1, "at": "q = (0, 1/17, 1/5)", "equivalent_wavevectors": 6, "frequency_cm-1": 10, "speed_km_per_s": 1.4, "lifetime_ps": 120, "percent_of_heat": 2.6}, {"branch": 1, "at": "q = (1/17, 0, 0)", "equivalent_wavevectors": 6, "frequency_cm-1": 10, "speed_km_per_s": 2.1, "lifetime_ps": 41, "percent_of_heat": 2.5}, {"branch": 3, "at": "q = (0, 0, 1/5)", "equivalent_wavevectors": 2, "frequency_cm-1": 11, "speed_km_per_s": 2.7, "lifetime_ps": 97, "percent_of_heat": 2.3}, {"branch": 2, "at": "q = (1/17, 0, 0)", "equivalent_wavevectors": 6, "frequency_cm-1": 12, "speed_km_per_s": 2.3, "lifetime_ps": 30, "percent_of_heat": 2.0}, {"branch": 1, "at": "q = (1/17, 1/17, 1/5)", "equivalent_wavevectors": 12, "frequency_cm-1": 17, "speed_km_per_s": 1.9, "lifetime_ps": 28, "percent_of_heat": 1.7}], "heat_capacity_weighted_anharmonic_linewidth_percent_of_frequency": 4.5, "cubic_forces_at_classical_thermal_displacements_percent_of_harmonic": 28, "four_phonon_percent_of_heat_carrying_phonons_scattering": 12, "tunnelling_percent_of_conductivity": 16}, "ground_state": {"method": "r²SCAN+rVV10", "program": "dft", "energy_above_hull_meV_per_atom": 15, "magnetic_order": "none"}, "notes_on_the_results": {"notes": ["The lowest value by direction isn't settled, since much of it is tunnelling between modes, which this method overestimates across weakly bound layers or chains. So only the highest counts as a value.", "The conductivity would be 13% higher without four-phonon scattering, and 2% lower in the relaxation-time approximation.", "Our own correction for the longest sound waves, which phono3py's mesh samples poorly, gives 8% of the conductivity.", "The grains' walls are taken to scatter every phonon. The conductivity in grains includes 0.20 W/(m K) of tunnelling, which was calculated again with the walls' scattering added to the modes' widths.", "Tunnelling isn't calculated again for the mean values without four-phonon scattering and with one isotope of each element, but is held at 0.20 W/(m K).", "By the fitted force constants, the lowest optical mode at Γ is 26 cm⁻¹, moving the atoms mostly perpendicular to c, with 76% of its kinetic energy on Bi and 23% on Se (17% on Se2); and the lowest mode of the waves that double the cell, at A, is 14 cm⁻¹, moving the atoms mostly perpendicular to c, with 49% of its kinetic energy on Bi and 41% on Se (17% on Se3 and 15% on Se2). Under 40 cm⁻¹ the fit can be off by tens of cm⁻¹, and can hide a weak instability. A mode can be low because its atoms are heavy, so these shares needn't show which atom is held most loosely.", "At 600 K its phonons are strongly damped. Heat then also shifts their frequencies, which is left out, and can change the value by a third or more.", "A separate calculation of its harmonic spectrum, by frozen waves, found no imaginary mode at its own wavevectors."]}, "run_times": {"this_property": ["Drawing of randomly displaced supercells: 1 s on 4 vCPUs (AMD EPYC).", "r²SCAN+rVV10 single point, 84 runs: from 6 s (36 atoms, 6 k-points) to 52 s (45 atoms, 24 k-points) on 16 vCPUs (AMD EPYC), summing to 18 min.", "r²SCAN+rVV10 single point, 20 runs: from 23 s (27 atoms, 8 k-points) to 36 s (27 atoms, 9 k-points) on 4 vCPUs (AMD EPYC), summing to 10 min.", "r²SCAN DFPT permittivity and Born charges with their ground state (9 atoms, 144 k-points, further k-points of its own for the field's response): 68 s on 4 vCPUs (Intel Xeon 6975P-C).", "phono3py and FourPhonon, phonon Boltzmann transport with three-phonon scattering and randomly sampled four-phonon processes, after a fit of force constants to given forces (9 atoms, 1,445 three-phonon q-points): 6.7 min on 16 vCPUs (AMD EPYC).", "Together these used 7.3 vCPU-hours."]}}